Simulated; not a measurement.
{"property": "capture of carriers at a defect's level", "host": "α-quartz SiO₂", "formula": "SiO2", "space_group": "P3_221", "defect": "Ge on a site of Si next to a vacancy of O", "symbol": "Ge_Si–v_O", "level": "(+1/0)", "method": "Every value is calculated by DFT, and not measured, in our plane-wave PAW DFT code. Each is under its method's name: the screened hybrid HSE06; DD-r²SCAN, which is r²SCAN with a share of 1/ε∞ = 0.417 of unscreened exact exchange; the middle-range hybrid HISS; or plain r²SCAN, whose gap is too narrow. The cell has 144 sites, on r²SCAN's lattice, with one mean-value k-point and smooth cutoffs centred on 510 eV (HSE06 and HISS) and 540 eV (DD-r²SCAN and r²SCAN). Each charge's start came from a search of many sites, shapes and spins in r²SCAN and HSE06, on an earlier build. HSE06 relaxed those starts. To find two states that a downhill path joins, one charge's structure is then given the other charge and relaxed. Each method relaxed both states at those spins, and followed each along the line through the minima, with closed shells kept unpolarised. Lower electronic states were searched for at both minima's structures, and not at the other points. The points take a looser SCF tolerance than the default, which moved a test's energy by under 0.2 meV. Where the carrier leaves its orbital on the defect, the difference of the two curves is extended as a straight line. Levels have Kumagai and Oba's correction (Phys. Rev. B 89, 195205), and count from that method's own band edges. The ions beyond the cell are added, as a second vibration that a point charge displaces, to the relaxation energies, Huang–Rhys factors, light, barriers and cross-sections. Cross-sections follow Alkauskas, Yan and Van de Walle (Phys. Rev. B 90, 075202), on each method's anharmonic curves. All take HSE06's electron–phonon coupling with the bands within 26 meV of the edge, uncorrected for the cell's charge, and a point charge's Sommerfeld factor at HSE06's harmonic mean mass. That analysis is by our own code. There is no spin–orbit coupling, dispersion term, vibrational entropy or narrowing of the gap by vibrations.", "lab_check": {"result": "This kind missed most of the marks that were set before it was compared with measurements. Only its levels passed. The figures are HSE06's, mostly for Si, Ge and GaN, and no gate oxide or silicon nitride was checked.", "levels": "Passed in HSE06 and DD-r²SCAN, and missed in the other two. 55 of 57 were found, and missed by 0.13 eV on average (10% of the gap), and by up to 0.67. DD-r²SCAN's missed by 0.13, HISS's by 0.18 and r²SCAN's by 0.28. Differences within a host missed by 0.14 eV, which is 90% of their mean size, though those over 0.2 eV had the right sign in 93% of pairs. The only three in oxides (Ga₂O₃ and ZnO) were all about 0.4 eV too shallow (34 to 71% of their depth). HSE06's gaps of GaN and AlN are 8% too narrow, and the other hybrids' 5 to 16% too wide. Oxides' gaps may be further off.", "relaxation_energies": "Missed. 20 were too large by 0.17 eV on average (53% of the measured mean), as an offset and not a factor, and the other hybrids' were larger still. In GaN about 0.07 eV of that comes from how the measured ones are defined. Changes within a host were good to 28%, and those over 0.1 eV had the right sign in 96% of pairs. Ten phonon energies were 37% too low, largely as they leave out the ions beyond the cell.", "light": "Missed. All 16 energies were too low, by 0.45 eV on average (17%; DD-r²SCAN's missed by 12% and HISS's by 11%) and by up to 1.3 in ZnO, though changes over 0.2 eV within a host all had the right sign. Ten widths in GaN were within 11% on average, but their order was unreliable.", "cross_sections": "Missed badly. 30 of 44 got a value. The 16 that release under three times their relaxation energy were off by a median factor of 10, and by up to 10⁵. The other 14 were off by a median factor of about 6,000, and by up to 10¹⁰ or more, nearly all too low, as were all 7 at attractive centres.", "barriers": "Missed. The cross-sections' own had a value for only 11, which missed by 0.02 eV on average, or as much as their size. Of the 16 classical barriers on the curves, 8 were under 0.1 eV, and the rest were 0.12 to 2.3 eV. So a high barrier or a small cross-section here doesn't show that the real capture is slow."}, "known_error": "A random sample, of 69 levels of 25 defects, was repeated in HSE06 in a cell about twice as large, at one k-point. In gaps over 2 eV the levels moved by 0.3% of the gap on average, the relaxation energies by 1.5% of their mean and the barriers by 5% of theirs. In narrower gaps those were 1.3%, 7% and 27%, the last mostly in a few cases. Cross-sections typically moved under twofold, but at worst by over 10⁵ (in Ge). By the later, fuller set of those repeats, about one in nine distances between the minima, and one in seven Huang–Rhys factors, moved by 10% or more. Searching 26 crossings in all coordinates changed their barriers by about 20% of their mean, and lowered 5 by over 0.1 eV. In a small cell, VASP's HSE06 repeated 172 sums of the two relaxation energies to 0.3% of their mean in the wider gaps, and to 0.5% in the narrower. In one more it ended in another electronic state, and was 55% higher. A barrier that rests on an extended curve is rough. Searching 61 defects again, with three times the random moves, found a lower state at 7 of their 183 stable charges (4%).", "definitions": "Q is the mass-weighted distance along the straight line from the higher charge's minimum (x = 0) to the lower's (x = 1). A charge's relaxation energy is its energy at the other's structure above its own minimum. Its phonon energy is from the cell's curvature along Q about that minimum, and its Huang–Rhys factor counts the phonons in its relaxation. A barrier on the curves is the least classical energy at which the two states meet, with the carrier at its band's edge. Tunnelling or a crossing off the line can make a real activation energy far lower, and a repulsive centre's field adds to it. Marcus's is (released − λ)²/4λ, for the mean relaxation energy λ, where the two are within twofold. A capture is inverted if it releases more than the final charge's relaxation energy. Light's energies are vertical ones, between the level and that band's edge. They're given where they lie in the gap and both charges keep the carrier on the defect, and don't show that it glows. A width is at half height, for a Gaussian. It takes one vibration along the line for all those in the cell, and so is narrower than they would give wherever soft and stiff ones both take part. A cross-section is for direct capture by many phonons alone, into one final structure, and is the coefficient over √(3kT/m), with the density-of-states mass. It leaves out capture through excited or hydrogen-like states, other vibrations, Auger capture and light, so a real one can be far larger. The carrier is taken to be in its band, though many oxides trap holes by themselves. A host's atom between the sites, with an empty site beside it, has sometimes just swung aside by about 1 Å, with its bonds whole. A small v is a vacancy.", "notes_with_values_in_HSE06_unless_they_name_another_method": ["Some of these results are doubtful; see the notes after them."], "band_gap_eV": {"HSE06": 7.82, "DD-r²SCAN": 10.58, "HISS": 8.97, "r²SCAN": 6.61}, "level_above_valence_band_eV": {"HSE06": 3.45, "DD-r²SCAN": 5.33, "HISS": 4.23, "r²SCAN": 2.55}, "distance_between_the_minima_u½Å": {"HSE06": 3.37, "DD-r²SCAN": 3.34, "HISS": 3.37, "r²SCAN": 3.34}, "longest_move_of_an_atom_Å": {"HSE06": 0.36, "DD-r²SCAN": 0.35, "HISS": 0.36, "r²SCAN": 0.35}, "part_of_each_relaxation_energy_from_ions_beyond_the_cell_eV": 0.33, "states": [{"charge": 1, "net_spin_μB": 1, "structure_in_HSE06": "One Si lies between the sites, with 4 O at 1.58 to 1.81 Å. One Ge lies on a 4-fold site of Si, with 3 O at 1.74 to 1.75 Å. A 2-fold site of O is empty, 3.03 Å from the Si and 1.51 Å from the Ge. A 4-fold site of Si is empty, 1.42 Å from the Si and 2.97 Å from the Ge. The two empty sites are 1.62 Å apart. Those two atoms are 4.37 Å apart.", "relaxation_energy_eV": {"HSE06": 1.43, "DD-r²SCAN": 1.53, "HISS": 1.54, "r²SCAN": 1.35}, "phonon_energy_meV": {"HSE06": 28, "DD-r²SCAN": 29, "HISS": 29, "r²SCAN": 28}, "Huang_Rhys_factor": {"HSE06": 42.0, "DD-r²SCAN": 44.0, "HISS": 44.0, "r²SCAN": 40.0}}, {"charge": 0, "net_spin_μB": 0, "structure_in_HSE06": "One Si lies between the sites, with 4 O at 1.58 to 1.84 Å. One Ge lies 0.48 Å from a 4-fold site of Si, with 3 O at 1.86 to 1.88 Å. A 2-fold site of O is empty, 3.02 Å from the Si and 1.14 Å from the Ge. A 4-fold site of Si is empty, 1.40 Å from the Si and 2.64 Å from the Ge. The two empty sites are 1.62 Å apart. Those two atoms are 4.03 Å apart.", "relaxation_energy_eV": {"HSE06": 1.56, "DD-r²SCAN": 1.64, "HISS": 1.65, "r²SCAN": 1.5}, "phonon_energy_meV": {"HSE06": 30, "DD-r²SCAN": 32, "HISS": 31, "r²SCAN": 30}, "Huang_Rhys_factor": {"HSE06": 43.0, "DD-r²SCAN": 44.0, "HISS": 45.0, "r²SCAN": 42.0}}], "electron_capture": {"reaction": "Ge_Si–v_O(+1) + e⁻ → Ge_Si–v_O(0)", "centre": "attractive", "energy_released_eV": {"HSE06": 4.37, "DD-r²SCAN": 5.25, "HISS": 4.74, "r²SCAN": 4.06}, "barrier_rests_on_an_extended_curve_in": "DD-r²SCAN", "Marcus's_barrier_eV": {"HSE06": 1.38, "DD-r²SCAN": 2.11, "HISS": 1.55, "r²SCAN": 1.21}, "emitted_light_eV": {"HSE06": 2.8, "DD-r²SCAN": 3.61, "HISS": 3.09, "r²SCAN": 2.55}, "its_width_at_0_K_eV": {"HSE06": 0.66, "DD-r²SCAN": 0.68, "HISS": 0.68, "r²SCAN": 0.65}, "absorbed_light_that_frees_the_carrier_eV": {"HSE06": 5.8, "DD-r²SCAN": 6.78, "HISS": 6.28, "r²SCAN": 5.41}, "doubts_on_the_cross_section": "An attractive centre often captures much faster through its hydrogen-like states.", "direct_multiphonon_cross_section_at_300_K_cm²": {"HSE06": 5.4e-23, "DD-r²SCAN": "under 1e-24", "HISS": 2.1e-24, "r²SCAN": 1.1e-21}, "in_HSE06": {"coupling_eV_per_u½Å": 0.043, "coupling_taken_at": "Ge_Si–v_O(0)", "Sommerfeld_factor_at_300_K": 25.0, "coefficient_at_300_K_cm³_per_s": 9e-16, "cross_section_cm²": {"150 K": 3.5e-24, "450 K": 9.9e-22}, "its_activation_energy_near_300_K_eV": 0.16}}, "hole_capture": {"reaction": "Ge_Si–v_O(0) + h⁺ → Ge_Si–v_O(+1)", "centre": "neutral", "energy_released_eV": {"HSE06": 3.45, "DD-r²SCAN": 5.33, "HISS": 4.23, "r²SCAN": 2.55}, "barrier_rests_on_an_extended_curve_in": "DD-r²SCAN", "barrier_on_the_curves_eV": {"DD-r²SCAN": "over 2.5"}, "Marcus's_barrier_eV": {"HSE06": 0.64, "DD-r²SCAN": 2.2, "HISS": 1.09, "r²SCAN": 0.22}, "emitted_light_eV": {"HSE06": 2.02, "DD-r²SCAN": 3.8, "HISS": 2.7, "r²SCAN": 1.2}, "its_width_at_0_K_eV": {"HSE06": 0.62, "DD-r²SCAN": 0.65, "HISS": 0.64, "r²SCAN": 0.6}, "absorbed_light_that_frees_the_carrier_eV": {"HSE06": 5.02, "DD-r²SCAN": 6.98, "HISS": 5.89, "r²SCAN": 4.06}, "direct_multiphonon_cross_section_at_300_K_cm²": {"HSE06": 4.6e-21, "DD-r²SCAN": "under 1e-24", "HISS": 1e-24, "r²SCAN": 3.2e-17}, "in_HSE06": {"coupling_eV_per_u½Å": 0.02, "coupling_taken_at": "Ge_Si–v_O(+1)", "Sommerfeld_factor_at_300_K": 1.0, "coefficient_at_300_K_cm³_per_s": 2.6e-14, "cross_section_cm²": {"150 K": 1.2e-21, "450 K": 2.2e-20}, "its_activation_energy_near_300_K_eV": 0.08}}, "agreement_between_methods": {"the_level_lies": {"in the gap's lower half": "HSE06, HISS and r²SCAN", "in the gap's upper half": "DD-r²SCAN"}, "the_lower_barrier_on_the_curves_is": {"the hole's": "HSE06 and r²SCAN", "the electron's": "DD-r²SCAN and HISS"}, "the_electron's_capture_is": {"inverted": "HSE06, DD-r²SCAN, HISS and r²SCAN"}, "the_hole's_capture_is": {"inverted": "HSE06, DD-r²SCAN, HISS and r²SCAN"}, "range_of_λ_among_the_hybrids_as_percent_of_its_mean": 6}, "atoms_in_HSE06": {"orbital_that_takes_the_carrier": "By Löwdin's projections at x = 0.5 and one k-point, which can make like atoms differ, it has 65% on Ge1 (mostly s), 12% on O6 (mostly p), 7% on O5 (mostly p) and 6% on O4 (mostly p), and 1% on the half of the atoms that is furthest from the defect.", "bonds_and_near_distances_that_change_most_Å_from_+1_to_0": ["Si1–Ge1 4.370 → 4.032", "O6–Ge1 1.754 → 1.882", "O4–Ge1 1.744 → 1.861", "O5–Ge1 1.752 → 1.863", "Si2–O5 1.612 → 1.571", "Si4–O4 1.606 → 1.569", "Si3–O6 1.609 → 1.573"], "shortest_distances_between_a_vacancy's_neighbours_Å": ["Si–Ge 4.37 → 4.03 (3.06 in the perfect crystal)"], "columns": "atom | place at x = 0, in Å from the defect's middle | move to x = 1, in Å | moments at x = 0 and 1, in μB | Bader charges likewise", "nearest_atoms": ["Si1 | -1.25 1.11 -1.43 | 0.02 -0.02 0.01 | 0.01 0.00 | 3.32 3.32", "Ge1 | 1.08 -1.42 1.27 | -0.08 0.32 -0.14 | 0.63 0.00 | 1.98 1.42", "O1 | -1.60 1.74 -0.03 | 0.00 0.01 -0.01 | 0.00 0.00 | -1.68 -1.68", "O2 | -1.62 -0.42 -1.50 | -0.02 -0.01 -0.01 | 0.00 0.00 | -1.67 -1.67", "O3 | 0.27 1.30 -1.88 | 0.00 -0.01 -0.03 | 0.00 0.00 | -1.67 -1.67", "O4 | 2.69 -1.44 1.93 | -0.02 0.01 -0.05 | 0.07 0.00 | -1.50 -1.56", "O5 | 1.08 -2.61 -0.02 | -0.01 0.04 0.01 | 0.09 0.00 | -1.48 -1.55", "O6 | 0.06 -2.07 2.54 | 0.05 0.04 -0.04 | 0.12 0.00 | -1.47 -1.55", "O7 | -2.17 2.09 -2.65 | 0.00 0.00 0.00 | 0.00 0.00 | -1.70 -1.70", "Si2 | 2.10 -3.76 -0.53 | -0.04 0.05 0.05 | 0.01 0.00 | 3.34 3.34", "Si3 | -1.41 -1.81 3.14 | 0.09 -0.02 -0.02 | 0.01 0.00 | 3.35 3.33", "Si4 | 3.60 -1.94 3.16 | -0.06 0.01 -0.07 | 0.01 0.00 | 3.35 3.33"]}, "curves_in_HSE06": {"columns": "x | Q in u½Å | the cell's energy in eV above its own minimum, of Ge_Si–v_O(+1) | of Ge_Si–v_O(0). Brackets mark a point that the curve leaves out, as one charge's electrons are changing their state there or before it, and a dash one that wasn't obtained.", "points": ["-1.71 | -5.78 | 2.551 | (6.606)", "-1.21 | -4.07 | 1.370 | 5.067", "-0.76 | -2.57 | 0.581 | 3.537", "-0.36 | -1.20 | 0.133 | 2.207", "0.00 | 0.00 | 0.000 | 1.232", "0.25 | 0.84 | 0.068 | 0.700", "0.50 | 1.68 | 0.276 | 0.313", "0.75 | 2.53 | 0.622 | 0.078", "1.00 | 3.37 | 1.100 | 0.000", "1.33 | 4.49 | 1.923 | 0.137", "1.70 | 5.73 | 3.010 | 0.590", "2.09 | 7.05 | (4.254) | 1.383", "2.52 | 8.49 | – | 2.575"]}, "host_crystal": {"primitive_cell_Å": ["4.9192 0.0000 0.0000", "-2.4596 4.2602 0.0000", "0.0000 0.0000 5.4160"], "supercell_matrix": [[-2, 1, 0], [-2, -3, 0], [2, 1, 2]], "nearest_image_Å": 13, "means_over_directions_in_r²SCAN": {"optical_permittivity": 2.4, "static_permittivity": 4.5, "mean_longitudinal_optical_phonon_meV": 124}, "masses_of_one_band_and_valley_in_HSE06": {"electron": {"density_of_states": 0.49, "harmonic_mean": 0.49}, "hole": {"density_of_states": 4.2, "harmonic_mean": 3.0}}}, "notes_on_the_results": {"notes_with_values_in_HSE06_unless_they_name_another_method": ["Ge_Si–v_O(+1) is never the lowest charge (a negative U), by at least 0.28 eV: +2 and 0 are equal at 2.00 eV from the valence band's edge.", "This Ge_Si–v_O(0) lies 1.74 eV above the lowest that was found at that charge, and so is metastable. The level between the two charges' lowest states is at 1.71 eV from the valence band's edge.", "A level that involves a strongly relaxed state can depend on the cell. "]}, "run_times": ["HSE06 relaxation and search for lower electronic states in our DFT code, 4 runs (143 atoms): 16 to 23 s each on one H100.", "HSE06 in our DFT code: both charges' relaxations, the points of both curves, and the searches for lower electronic states (143 atoms): 110 s on one H100.", "HSE06 relaxation of the perfect supercell, and band edges in the primitive cell, in our DFT code (144 atoms): 15 s on one H200.", "HSE06 electron–phonon couplings with the band edges in our DFT code (143 atoms): 109 s on one H100.", "DD-r²SCAN in our DFT code: both charges' relaxations, the points of both curves, and the searches for lower electronic states (143 atoms): 180 s on one H100.", "DD-r²SCAN relaxation of the perfect supercell, and band edges in the primitive cell, in our DFT code (144 atoms): 14 s on one H200.", "HISS in our DFT code: both charges' relaxations, the points of both curves, and the searches for lower electronic states (143 atoms): 280 s on one H100.", "HISS relaxation of the perfect supercell, and band edges in the primitive cell, in our DFT code (144 atoms): 24 s on one H200.", "r²SCAN in our DFT code: both charges' relaxations, the points of both curves, and the searches for lower electronic states (143 atoms): 569 s on 32 vCPUs (AMD EPYC 9755).", "r²SCAN relaxation of the perfect supercell, and band edges in the primitive cell, in our DFT code (144 atoms): 10 s on 32 vCPUs (AMD EPYC)."]}